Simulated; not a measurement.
{"formula": "Rb2K2P3", "space_group": "Cmcm", "property": "Bader charges", "method": {"name": "r²SCAN+rVV10, with Bader's analysis of the density", "program": "our DFT code", "known_error": "In our tests on over 100 crystals, our DFT code's and VASP's mean charges of an element differed by 0.01 e in the median, and by about 0.3 e at most, in perchlorates, where our DFT code's match a calculation with all the electrons."}, "notes": ["Sites are numbered by element in the order of the structure's list, and are given only where an element's atoms differ by 0.05 e or more.", "A Bader charge is not an oxidation state: in a salt it's usually smaller, and in an alloy it also counts how the atoms share the space.", "Our own script averages the atoms' charges, and gives any maximum of the density on a bond between two like atoms of a non-metal or metalloid to those atoms.", "The remaining notes are on the crystal's structure and ground state.", "r²SCAN+rVV10 can choose the wrong magnetic order, or give one to a crystal that really has none."], "caution": "The crystal's structure or ground state is in some doubt; see the notes after the results.", "structure": {"cell": {"a": 5.017, "b": 11.744, "c": 14.953}, "sites": [["Rb", "8f", 0, 0.3033, 0.1108], ["K", "4a", 0, 0, 0], ["K", "4c", 0, 0.0138, 0.25], ["P", "4c", 0, 0.7016, 0.25], ["P", "8f", 0, 0.3945, 0.6253]], "relaxed_in": "r²SCAN+rVV10", "starting_structure": "a calculated one, made by putting other elements into a structure from the Materials Project or the Crystallography Open Database and relaxing it with the learned potential PET-OMat"}, "values": {"mean_charges_e": {"Rb": 0.72, "K": 0.75, "P": -0.98}, "charges_of_unlike_sites_e": {"P1": -0.59, "P2": -1.17}, "mean_basin_volumes_Å3": {"Rb": 30.4, "K": 23.6, "P": 37.4}}, "ground_state": {"method": "r²SCAN+rVV10", "program": "our DFT code", "energy_above_hull_meV_per_atom": 7, "magnetic_order": "antiferromagnetic"}, "notes_on_the_results": {"notes": ["The remaining notes are on the crystal's structure and ground state.", "In r²SCAN+rVV10, a gap as narrow as this crystal's is often half the real one, or less."]}, "run_times": {"this_property": ["Our DFT code, r²SCAN+rVV10 single point with Bader charges (28 atoms, 48 k-points, spin-polarised): 82 s on 16 vCPUs (Intel Xeon)."]}}